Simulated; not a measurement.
{"formula": "Na2Cu2UTe4", "space_group": "C2/m", "property": "relaxed structure and formation energy", "method": {"name": "r²SCAN+rVV10", "program": "dft", "known_error": "On compounds of Pa to Cm in our tests, with or without rVV10, it missed over 50 measured formation enthalpies by 0.07 to 0.08 eV per atom and 147 volumes by 2.2% on average. Its competing phases and elements may have used any of our builds. Put on one zero, their energies agreed within 0.13 meV per atom in nine of ten, but about one magnetic run in fifty ended in another state."}, "notes": ["A learned potential took the relaxation's first steps, and DFT finished it. No distortion of lower symmetry was looked for, except any that an order of spins or orbitals brings, so the crystal may be unstable against one.", "The values with spin–orbit coupling rest on a further run, with no atom moved and the spins started along c. All the others leave it out. With Pa to Cm we haven't tested the coupling's effect on the formation energy against measurement, and it can differ much between functionals and between programs.", "The hull is built from a list of measured and predicted phases of these elements, in the same method. Most of those were relaxed by a learned potential and then loosely by DFT, which in a few left the potential's cell as it was.", "In our tests the cohesive energies of 22 transition metals missed by 0.4 eV per atom on average, and a compound carries its elements' errors in proportion.", "In our tests the cohesive energies of Th to Cm missed by up to 1 eV per atom.", "The states at the Fermi level are averaged over about 0.1 eV.", "A label such as Te1 counts that element's sites, in the structure's order.", "The formation energy is relative to bcc Na, fcc Cu, α-U and trigonal Te.", "Our list of phases has no other structure of this formula, so none was compared.", "A partly filled 5f shell has several states in r²SCAN, and a calculation can end in one that is up to 0.1 eV per atom above the lowest, with another gap and another ranking of the magnetic orders. In our tests, r²SCAN's volumes for metals with moments on uranium ran from 4% too small to 7% too large.", "The moments on uranium are the spins alone, without the orbital moment, which opposes the spin and is usually as large or larger. The real moments on uranium, and their order, may be quite different, and in many such metals they vanish.", "Uranium has no stable isotope, so this crystal is radioactive.", "r²SCAN+rVV10 can give a metal moments that are too large, or that the real one lacks, and can choose the wrong order."], "caution": "Some of these results are doubtful; see the notes after them.", "structure": {"cell": {"a": 15.379, "b": 4.245, "c": 8.071, "beta": 113.31}, "sites": [["Na", "4i", 0.13, 0, 0.5604], ["Cu", "4i", 0.31, 0, -0.0018], ["U", "2a", 0, 0, 0], ["Te", "4i", 0.2136, 0, 0.2115], ["Te", "4i", 0.4819, 0, 0.2548]], "relaxed_in": "r²SCAN+rVV10", "before_relaxation": {"source": "a calculated one from the Alexandria database", "space_group": "C2/m", "cell": {"a": 15.468, "b": 4.27, "c": 8.111, "beta": 112.44}, "sites": [["Na", "4i", 0.1316, 0, 0.5649], ["Cu", "4i", 0.3125, 0, 0], ["U", "2a", 0, 0, 0], ["Te", "4i", 0.2111, 0, 0.2098], ["Te", "4i", 0.4828, 0, 0.2542]]}}, "values": {"formation_energy_eV_per_atom": -0.759, "energy_above_hull_meV_per_atom": 12, "cohesive_energy_eV_per_atom": 3.71, "band_gap_eV": 0.0, "states_at_fermi_level_per_eV_per_atom": 0.26, "unenhanced_sommerfeld_coefficient_mJ_per_K2_per_mol_of_atoms": 0.61, "density_g_per_cm3": 6.32, "volume_Å3_per_atom": 26.89, "magnetic_order": "antiferromagnetic", "kind_of_order_is_decided_in_this_method": true, "net_moment_μB_per_formula_unit": 0.0, "formation_energy_with_spin_orbit_eV_per_atom": -0.755, "band_gap_with_spin_orbit_eV": 0.0, "states_at_fermi_level_with_spin_orbit_per_eV_per_atom": 0.29, "dimensions_of_bonding": 3, "is_polar": false, "nearest_neighbours_Å": {"Cu–Te": 2.64, "U–Te": 3.04, "Na–Te": 3.19}, "neighbours": {"Na": "7 Te at 3.19 to 3.53 Å and 1 Cu at 3.52 Å", "Cu": "4 Te (1 at 2.64, 2 at 2.65 and 1 at 2.68 Å) and 2 Cu at 2.82 Å [CuTe₄ tetrahedron, angles 98 to 116°]", "U": "6 Te at 3.04 Å [UTe₆ octahedron]", "Te1": "3 Cu (2 at 2.65 and 1 at 2.68 Å), 1 U at 3.04 Å and 3 Na (2 at 3.19 and 1 at 3.53 Å)", "Te2": "1 Cu at 2.64 Å, 2 U at 3.04 Å and 4 Na (2 at 3.37 and 2 at 3.42 Å)"}, "shortest_distances_of_other_pairs_Å": {"Cu–U": 3.61, "Na–Na": 3.72}, "lowest_mixture_of_other_formulas": [{"formula": "Na2UTe3", "space_group": "C2/m", "share_of_atoms": 0.667, "formation_energy_eV_per_atom": -1.124, "structure_is_by_analogy": true}, {"formula": "Cu7Te4", "space_group": "P-3m1", "share_of_atoms": 0.306, "formation_energy_eV_per_atom": -0.071, "structure_is_from": "OQMD"}, {"formula": "Cu", "share_of_atoms": 0.028}], "energy_above_that_mixture_meV_per_atom": 12}, "notes_on_the_results": {"notes": ["Through its 7 Te, Na shares faces with 3 Na and 1 U, edges with 4 Na, 3 Cu and 1 U, and corners with 7 Cu and 6 U. Through its 4 Te, Cu shares edges with 3 Na, 2 Cu and 2 U, and corners with 7 Na, 2 Cu (Cu–Te–Cu 106°) and 1 U. Through its 6 Te, U shares faces with 2 Na, edges with 2 Na, 4 Cu and 2 U, and corners with 12 Na and 2 Cu.", "It has no gap, as the valence and conduction bands overlap, by at least 0.42 eV. DFT can miss strong correlation in the 5f bands of uranium, so the real states at the Fermi level may be quite different.", "With spin–orbit coupling it has no gap, as the valence and conduction bands overlap by at least 0.10 eV. Without it there is none, as they overlap by at least 0.42 eV. The two overlaps come from different k-points, so a change in them needn't all be the coupling's."]}, "run_times": {"relaxation_and_ground_state": ["The learned potential PET-OMat, first guess at the structure, which DFT may not use (9 atoms): 9 s on 4 vCPUs (AMD EPYC).", "r²SCAN+rVV10 single point, 2 runs (9 atoms): 10 s (144 k-points, light settings) and 38 s (48 k-points, spin-polarised) on 4 vCPUs.", "r²SCAN+rVV10 single point, 12 runs (spin-polarised): from 8 s (9 atoms, 196 k-points, light settings) to 56 s (36 atoms, 40 k-points, light settings) on 16 vCPUs, summing to 5.7 min.", "r²SCAN+rVV10 relaxation, 2 runs (9 atoms, spin-polarised): 4.3 min (432 k-points, 4 steps) and 5.5 min (200 k-points, 8 steps) on 16 vCPUs.", "r²SCAN+rVV10 single point with band energies, 2 runs (18 atoms, 216 k-points, spin-polarised): 44 s (bands at 13 k-points) and 63 s (bands at 125 k-points) on 16 vCPUs (AMD EPYC).", "r²SCAN+rVV10 single point with density of states (18 atoms, 48 k-points, 384-point k-mesh for the density of states, spin-polarised): 46 s on 16 vCPUs (AMD EPYC).", "r²SCAN+rVV10+SOC single point with density of states (18 atoms, 48 k-points, 384-point k-mesh for the density of states): 2.4 min on 16 vCPUs (AMD EPYC).", "r²SCAN+rVV10+SOC single point with band energies (18 atoms, 48 k-points, bands at 11 k-points): 76 s on 16 vCPUs (AMD EPYC).", "Together these used 5.9 vCPU-hours."]}}